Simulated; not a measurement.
{"formula": "Ba2YInTe5", "space_group": "Cmc2_1", "property": "relaxed structure and ground state", "method": {"name": "PBE+D3", "program": "dft", "in_general": "The crystal is relaxed with density functional theory in a plane-wave PAW code, using PBE+D3, with spin. That is PBE, a GGA functional, with the D3(BJ) correction for dispersion forces. DFT starts from a learned potential's guess (PET-MAD or PET-OMat) where that lies near the starting structure, and from the starting structure too where the guess goes far. A few collinear magnetic orders are tried wherever a moment survives, and the relaxation keeps the starting symmetry unless such an order lowers it. All this is at 0 K, for perfectly ordered crystals, without zero-point energy, spin–orbit coupling or a Hubbard U.", "caveats": ["Spin–orbit coupling, which is left out, may narrow this gap. In our tests on 257 tellurides, pooled over methods from PBE and r²SCAN to hybrids and G₀W₀, it took 0.2 eV off the gap in the median, and up to 0.6."]}, "values": {"volume_Å3_per_atom": 35.25, "density_g_per_cm3": 5.84, "formation_energy_eV_per_atom": -1.324, "band_gap_eV": 0.67, "least_direct_gap_eV": 0.67, "magnetic_order": "none"}, "structure": {"cell": {"a": 4.52, "b": 20.011, "c": 14.029}, "sites": [["Ba", "4a", 0, 0.1195, 0], ["Ba", "4a", 0, 0.1305, 0.3671], ["Y", "4a", 0, 0.2089, 0.6663], ["In", "4a", 0, 0.4454, 0.2479], ["Te", "4a", 0, 0.0487, 0.6273], ["Te", "4a", 0, 0.2924, 0.0216], ["Te", "4a", 0, 0.309, 0.3205], ["Te", "4a", 0, 0.3577, 0.6817], ["Te", "4a", 0, 0.4949, 0.9244]], "relaxed_in": "PBE+D3", "starting_structure": "a measured one from the Crystallography Open Database", "before_relaxation": {"space_group": "Cmc2_1", "cell": {"a": 4.514, "b": 20.087, "c": 14.093}, "sites": [["Ba", "4a", 0, 0.119, 0], ["Ba", "4a", 0, 0.1306, 0.3666], ["Y", "4a", 0, 0.2092, 0.6642], ["In", "4a", 0, 0.4444, 0.2483], ["Te", "4a", 0, 0.0492, 0.6314], ["Te", "4a", 0, 0.292, 0.0205], ["Te", "4a", 0, 0.31, 0.3173], ["Te", "4a", 0, 0.3569, 0.6813], ["Te", "4a", 0, 0.4957, 0.9205]]}}, "measured": ["Measured at 153 K: a = 4.514 Å, b = 20.087 Å and c = 14.093 Å (Yin et al., Inorganic Chemistry, 2012; COD 4330894). The relaxed volume is 0.7% smaller. In the measured cell, the relaxed fractional coordinates put every atom within 0.07 Å of its measured place."], "notes_on_the_results": {"notes": ["Relaxed Ba₂YInTe₅: space group Cmc2_1, 18 atoms in the primitive cell, 35.25 Å³ per atom, 5.84 g/cm³", "Neighbours: Ba1 and Ba2 have 8 Te at 3.44 to 4.00 Å. Y has 6 Te at 2.99 to 3.25 Å [YTe₆ octahedron, angles 83 to 96°]. In has 4 Te (1 at 2.75, 2 at 2.83 and 1 at 2.91 Å) [InTe₄, with angles of 95, 104, 106 and 121°]. Te1 has 2 In at 2.83 Å (106° apart), 1 Y at 3.25 Å and 2 Ba at 3.81 and 4.00 Å. Te2 has 2 Y at 3.04 Å (96° apart) and 3 Ba (1 at 3.47 and 2 at 3.49 Å). Te3 has 1 In at 2.91 Å, 2 Y at 3.15 Å and 3 Ba (1 at 3.63 and 2 at 3.67 Å). Te4 has 1 Y at 2.99 Å and 4 Ba (2 at 3.44 and 2 at 3.45 Å). Te5 has 1 In at 2.75 Å and 4 Ba (2 at 3.47 and 2 at 3.53 Å). The shortest Y–In distance is 3.99 Å.", "Formation energy: −1.324 eV per atom, from bcc Ba (space group Im-3m), hcp Y (space group P6_3/mmc), fcc In (space group Fm-3m, not its usual form) and trigonal Te (space group P3_121).", "Magnetism: no moments survive from a start with parallel spins.", "Band gap (PBE+D3): 0.67 eV, direct, at Γ. Spin–orbit coupling, which is left out, may narrow this gap. In our tests on 257 tellurides, pooled over methods from PBE and r²SCAN to hybrids and G₀W₀, it took 0.2 eV off the gap in the median, and up to 0.6."]}, "run_times": {"this_calculation": ["PBE+D3 single point, 2 runs (18 atoms): 40 s (80 k-points) and 57 s (20 k-points, spin-polarised) on 4 vCPUs (AMD EPYC).", "PBE+D3 relaxation, 2 runs (18 atoms): 23 s (81 k-points, 2 steps) and 55 s (40 k-points, 7 steps) on 16 vCPUs.", "PBE+D3 single point with band energies (18 atoms, 40 k-points, bands at 66 k-points): 42 s on 16 vCPUs (Intel Xeon).", "PBE+D3 single point with band energies (18 atoms, 40 k-points, bands at 16 k-points): 38 s on 4 vCPUs (AMD EPYC).", "s-dftd3, D3 dispersion energies at several volumes (18 atoms): 2 s on 4 vCPUs (AMD EPYC).", "Together these used 41 vCPU-minutes."]}}